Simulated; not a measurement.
{"formula": "C14H18Cl2HgN2", "space_group": "P-4b2", "property": "relaxed structure and formation energy", "method": {"name": "r²SCAN+rVV10", "program": "dft", "known_error": "On molecular and organic crystals with hydrogen in our tests, none with a Hubbard U, it put 14 formation energies 0.1 eV per atom below their measured enthalpies, and made volumes 5% too small, on average. Its competing phases and elements may have used any of our builds. Put on one zero, their energies agreed within 0.13 meV per atom in nine of ten, but about one magnetic run in fifty ended in another state."}, "notes": ["The values with spin–orbit coupling rest on a further run, with no atom moved. All the others leave it out.", "The hull is built from a list of measured and predicted phases of these elements, in the same method. Most of those were relaxed by a learned potential and then loosely by DFT, which in a few left the potential's cell as it was.", "The formation energy leaves out zero-point energy, which matters with so much hydrogen.", "An organic compound can lie far above the hull and still keep, since its bonds change only over high barriers.", "The groups are judged by their atoms' distances, and leave out bonds to metals.", "A label such as H1 counts that element's sites, in the structure's order.", "Our list of phases has no other structure of this formula, so none was compared.", "The gap in r²SCAN+rVV10 is typically 20 to 30% too narrow, by our tests."], "values": {"formation_energy_eV_per_atom": -0.151, "energy_above_hull_meV_per_atom": 165, "cohesive_energy_eV_per_atom": 4.55, "band_gap_eV": 3.07, "gap_is_direct": false, "least_direct_gap_eV": 3.3, "density_g_per_cm3": 2.13, "volume_Å3_per_atom": 10.24, "magnetic_order": "none", "formation_energy_with_spin_orbit_eV_per_atom": -0.15, "band_gap_with_spin_orbit_eV": 3.01, "least_direct_gap_with_spin_orbit_eV": 3.25, "covalent_groups_of_non_metals_per_formula_unit": {"C7H9N": 2}, "dimensions_of_bonding": 1, "is_polar": false, "nearest_neighbours_Å": {"H–C": 1.08, "N–C": 1.34, "C–C": 1.39, "N–Hg": 2.28, "H–Cl": 2.59}, "neighbours": {"N": "2 C at 1.34 Å (120° apart) and 1 Hg at 2.28 Å", "H1, H2, H3, H4 and H5": "1 C at 1.08 to 1.10 Å", "Hg": "2 N at 2.28 Å (180° apart) and 4 Cl at 2.77 Å [HgN₂Cl₄ octahedron]", "C1": "1 H at 1.08 Å and 2 C at 1.39 Å (C–C–C 121°)", "C2": "1 H at 1.09 Å, 1 N at 1.34 Å and 1 C at 1.39 Å (N–C–C 122°)", "C3": "3 H (2 at 1.09 and 1 at 1.10 Å) and 1 C at 1.50 Å", "C4": "3 C (2 at 1.39 and 1 at 1.50 Å)", "Cl": "4 H (2 at 2.59 and 2 at 2.65 Å) (bonded to other atoms) and 2 Hg at 2.77 Å (Hg–Cl–Hg 88°)"}, "shortest_distances_of_other_pairs_Å": {"Hg–Hg": 3.85}, "lowest_mixture_of_other_formulas": [{"formula": "CH4", "space_group": "I-43m", "share_of_atoms": 0.338, "formation_energy_eV_per_atom": -0.258, "structure_is_from": "the Materials Project"}, {"formula": "NH4Cl", "space_group": "P-43m", "share_of_atoms": 0.324, "formation_energy_eV_per_atom": -0.706, "structure_is_from": "the Materials Project"}, {"formula": "C", "share_of_atoms": 0.311}, {"formula": "Hg", "share_of_atoms": 0.027}], "energy_above_that_mixture_meV_per_atom": 165}, "structure": {"cell": {"a": 14.021, "c": 3.855}, "sites": [["N", "4g", 0.1148, 0.6148, 0], ["H", "4g", 0.3079, 0.8079, 0], ["H", "8i", 0.0221, 0.713, 0.2074], ["H", "8i", 0.1243, 0.9215, 0.0366], ["H", "8i", 0.0986, 0.1974, 0.5991], ["H", "8i", 0.0741, 0.8708, 0.4149], ["Hg", "2c", 0, 0.5, 0], ["C", "4g", 0.2532, 0.7532, 0], ["C", "8i", 0.0944, 0.7024, 0.1144], ["C", "8i", 0.1276, 0.1378, 0.748], ["C", "8i", 0.1621, 0.7747, 0.1207], ["Cl", "4h", 0.3998, 0.8998, 0.5]], "relaxed_in": "r²SCAN+rVV10", "before_relaxation": {"source": "a measured one from the Crystallography Open Database", "space_group": "P-4b2", "cell": {"a": 14.136, "c": 3.972}, "sites": [["N", "4g", 0.1142, 0.6142, 0], ["H", "4g", 0.3, 0.8, 0], ["H", "8i", 0.0313, 0.714, 0.1977], ["H", "8i", 0.0854, 0.896, 0.1186], ["H", "8i", 0.0896, 0.193, 0.7673], ["H", "8i", 0.1184, 0.864, 0.4867], ["Hg", "2c", 0, 0.5, 0], ["C", "4g", 0.251, 0.751, 0], ["C", "8i", 0.095, 0.7006, 0.1131], ["C", "8i", 0.1308, 0.1375, 0.7497], ["C", "8i", 0.1616, 0.7724, 0.1161], ["Cl", "4h", 0.4037, 0.9037, 0.5]]}}, "measured": ["Measured at an unlisted temperature: a = 14.136 Å and c = 3.972 Å (Hu et al., CrystEngComm, 2007; COD 7202779). The relaxed volume is 4.5% smaller. In the measured cell, the relaxed fractional coordinates put every atom but H within 0.08 Å of its measured place, and every H within 0.74 Å. A measured place of H is often rough, above all where it was found with X-rays, which hardly see H and put it too near the atom that it is bonded to."], "notes_on_the_results": {"notes": ["DFT reaches this structure both by itself and after a learned potential has taken the relaxation's first steps. No distortion of lower symmetry was looked for, except any that an order of spins or orbitals brings, so the crystal may be unstable against one.", "Through its 2 N and 4 Cl, Hg shares edges with 2 Hg. That count leaves out C.", "The strongest bonds, judged by their lengths, form chains, and the shortest contact between those is H–H at 2.59 Å. Between atoms other than H it is C–Cl at 3.49 Å.", "The formation energy is relative to N₂ molecules, H₂ molecules, solid Hg, graphite and Cl₂ molecules.", "No moments survive from a start with parallel spins.", "The band gap is indirect, from Γ to Z. The least direct gap lies at Z."]}, "run_times": {"relaxation_and_ground_state": ["The learned potential PET-MAD, first guess at the structure, which DFT may not use (74 atoms): 49 s on 4 vCPUs (Intel Xeon).", "r²SCAN+rVV10 single point, 2 runs (74 atoms, 12 k-points, spin-polarised): 21 to 22 s each on 16 vCPUs (AMD EPYC).", "r²SCAN+rVV10 single point (74 atoms, 8 k-points): 27 s on 4 vCPUs (AMD EPYC).", "r²SCAN+rVV10 relaxation, 3 runs (74 atoms): from 20 s (8 k-points, 10 steps) to 42 s (12 k-points, 12 steps) on 16 vCPUs (AMD EPYC), summing to 86 s.", "r²SCAN+rVV10 single point with band energies, 2 runs (74 atoms, 12 k-points): 22 s (bands at 20 k-points) and 39 s (bands at 52 k-points) on 16 vCPUs (AMD EPYC).", "r²SCAN+rVV10+SOC single point with band energies (74 atoms, 8 k-points, bands at 12 k-points): 46 s on 16 vCPUs (AMD EPYC).", "Together these used 68 vCPU-minutes."]}}